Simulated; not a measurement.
{"formula": "BaCr2(P2O7)2", "space_group": "P-1", "property": "band gap", "method": {"name": "HSE06, without phonons or spin–orbit coupling", "program": "dft", "known_error": "In our tests on 44 magnetic insulators of 3d metals, HSE06 missed the measured gap, mostly an edge of absorption, by 0.7 eV on average, and was usually too wide."}, "notes": ["Whether the gap is direct is judged in the zone of the magnetic cell, which is twice as large as the crystal's primitive cell and folds its bands.", "Excitations within a partly filled d shell can absorb light far below this gap.", "The remaining notes are on the crystal's structure and ground state.", "r²SCAN+U can choose the wrong magnetic order, or give one to a crystal that really has none."], "structure": {"cell": {"a": 6.152, "b": 6.2, "c": 7.812, "alpha": 96.53, "beta": 101.63, "gamma": 105.54}, "sites": [["Ba", "1a", 0, 0, 0], ["Cr", "2i", 0.3747, 0.6916, 0.2264], ["P", "2i", 0.181, 0.4618, 0.805], ["P", "2i", 0.4823, 0.2472, 0.3355], ["O", "2i", 0.0686, 0.6842, 0.2702], ["O", "2i", 0.2138, 0.6395, 0.9675], ["O", "2i", 0.2573, 0.6017, 0.6557], ["O", "2i", 0.3156, 0.3649, 0.2386], ["O", "2i", 0.3296, 0.3026, 0.8397], ["O", "2i", 0.4315, 0.0194, 0.2155], ["O", "2i", 0.4664, 0.2327, 0.5226]], "relaxed_in": "r²SCAN+U (U = 1 eV on Cr)", "starting_structure": "a calculated one from the Materials Project"}, "values": {"band_gap_eV": 5.16, "gap_type": "direct", "least_direct_gap_eV": 5.16, "sizes_of_the_largest_moments_within_atomic_spheres_μB": {"Cr": 2.44}}, "ground_state": {"method": "r²SCAN+U", "program": "dft", "energy_above_hull_meV_per_atom": 0, "band_gap_eV": 3.58, "magnetic_order": "antiferromagnetic"}, "run_times": {"this_property": ["HSE06 single point with band energies (42 atoms, 9 k-points, bands at 1 k-point, spin-polarised): 9.3 min on 16 vCPUs (AMD EPYC)."]}}